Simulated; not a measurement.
{"formula": "Sr2LaCu3O7", "space_group": "Pmmm", "property": "magnetic ground state among collinear orders", "method": {"name": "r²SCAN", "program": "dft", "known_error": "On oxides and halides that come out as metals without a U in our tests, it told rightly whether a magnet has a net moment or is an antiferromagnet in 25 of 44, and gave moments to 32 of 38 that have no magnetic order. Its competing phases and elements may have used any of our builds. Put on one zero, their energies agreed within 0.13 meV per atom in nine of ten, but about one magnetic run in fifty ended in another state."}, "notes": ["The moments are spins alone, and a site's is that within a sphere whose radius is about 0.4 of its atom's shortest bond.", "A label such as Cu2 counts that element's sites, in the structure's order.", "Without a U, r²SCAN can turn an insulating oxide or halide with moments into a metal.", "r²SCAN can give a metal moments that are too large, or that the real one lacks, and can choose the wrong order."], "caution": "Some of these results are doubtful; see the notes after them.", "values": {"magnetic_order": "antiferromagnetic", "kind_of_order_is_decided_in_this_method": true, "net_moment_μB_per_formula_unit": 0.0, "site_moments_μB": {"Cu2": [0.4, -0.4]}, "list_of_orders": [{"order": "the ground state's order (spins opposed in all of the Cu2–Cu2 pairs at 3.70 Å, all at 3.75 Å and all at 3.88 Å)", "energy_meV_per_magnetic_atom": -34}, {"order": "spins opposed in none of the Cu2–Cu2 pairs at 3.70 Å, all at 3.75 Å and all at 3.88 Å", "energy_meV_per_magnetic_atom": -32}, {"order": "no moments", "energy_meV_per_magnetic_atom": 0}]}, "structure": {"cell": {"a": 3.762, "b": 3.882, "c": 11.552}, "sites": [["Sr", "2q", 0, 0, 0.3218], ["La", "1a", 0, 0, 0], ["Cu", "1h", 0.5, 0.5, 0.5], ["Cu", "2t", 0.5, 0.5, 0.1605], ["O", "1d", 0.5, 0, 0.5], ["O", "2r", 0, 0.5, 0.1371], ["O", "2s", 0.5, 0, 0.1418], ["O", "2t", 0.5, 0.5, 0.3417]], "relaxed_in": "r²SCAN", "starting_structure": "a calculated one, made by putting other elements into a structure from the Materials Project or the Crystallography Open Database and relaxing it with the learned potential PET-OMat"}, "ground_state": {"method": "r²SCAN", "program": "dft", "energy_above_hull_meV_per_atom": 29}, "notes_on_the_results": {"notes": ["By their coarse meshes of k-points, the list's energies can be several meV off.", "Spins are opposed in all of the Cu2–Cu2 pairs at 3.71 Å and in all at 3.76 Å. The pairs that O bridges at over 140° are Cu–O–Cu at 3.76 Å (164°) and 3.88 Å (167°), all opposed.", "This is the lowest state found from 11 collinear starts. The list's distances and energies, per magnetic atom, are from rougher runs with fewer k-points, on the structure relaxed from parallel spins. With the two compared states relaxed and with the full k-points, this state lies 20 meV per magnetic atom below the state without moments. The atoms that count as magnetic here are 2/3 of the Cu."]}}